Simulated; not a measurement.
{"formula": "Eu(HF2)2", "space_group": "Fddd", "property": "relaxed structure and formation energy", "method": {"name": "r²SCAN", "program": "dft", "known_error": "On oxides and halides in our tests, it missed measured formation enthalpies by 0.07 eV per atom and volumes by 1% on average. Its competing phases and elements may have used any of our builds. Put on one zero, their energies agreed within 0.13 meV per atom in nine of ten, but about one magnetic run in fifty ended in another state."}, "notes": ["A learned potential took the relaxation's first steps, and DFT finished it. No distortion of lower symmetry was looked for, except any that an order of spins or orbitals brings, so the crystal may be unstable against one.", "The hull is built from a list of measured and predicted phases of these elements, in the same method. Most of those were relaxed by a learned potential and then loosely by DFT, which in a few left the potential's cell as it was.", "The formation energy leaves out zero-point energy, which matters with so much hydrogen.", "The formation energy is relative to distorted bcc Eu (antiferromagnetic in r²SCAN), H₂ molecules and F₂ molecules.", "Our list of phases has no other structure of this formula, so none was compared.", "r²SCAN can make the volume of a compound of divalent Eu 5% too small.", "Going by its formulas, the lowest mixture of competing phases holds more trivalent Eu than the crystal does. r²SCAN binds that ion too weakly, and so puts the crystal too low against that mixture, by up to about 40 meV per atom.", "r²SCAN can choose the wrong magnetic order, or give one to a crystal that really has none."], "caution": "Some of these results are doubtful; see the notes after them.", "values": {"formation_energy_eV_per_atom": -2.735, "energy_above_hull_meV_per_atom": 79, "cohesive_energy_eV_per_atom": 4.22, "band_gap_eV": 0.79, "gap_is_direct": false, "least_direct_gap_eV": 0.8, "density_g_per_cm3": 4.4, "volume_Å3_per_atom": 12.39, "magnetic_order": "ferromagnetic", "kind_of_order_is_decided_in_this_method": false, "net_moment_μB_per_formula_unit": 7.0, "dimensions_of_bonding": 3, "is_polar": false, "nearest_neighbours_Å": {"H–F": 1.14, "Eu–F": 2.51}, "neighbours": {"Eu": "8 F at 2.51 Å [EuF₈ square antiprism]", "H": "2 F at 1.14 Å (178° apart)", "F": "1 H at 1.14 Å and 2 Eu at 2.51 Å (Eu–F–Eu 111°)"}, "lowest_mixture_of_other_formulas": [{"formula": "Eu2F5", "space_group": "C2/c", "share_of_atoms": 0.5, "formation_energy_eV_per_atom": -4.216, "structure_is_from": "our own calculations"}, {"formula": "HF", "space_group": "Cmc2_1", "share_of_atoms": 0.429, "formation_energy_eV_per_atom": -1.647, "structure_is_from": "our own calculations"}, {"formula": "H2", "share_of_atoms": 0.071}], "energy_above_that_mixture_meV_per_atom": 79}, "structure": {"origin_choice": 2, "cell": {"a": 5.718, "b": 10.765, "c": 11.269}, "sites": [["Eu", "8a", 0.125, 0.125, 0.125], ["H", "16g", 0.125, 0.125, 0.5027], ["F", "32h", 0.0284, 0.3079, 0.9959]], "relaxed_in": "r²SCAN", "before_relaxation": {"source": "a calculated one, made by putting other elements into a structure from the Materials Project or the Crystallography Open Database and relaxing it with the learned potential PET-OMat", "space_group": "Fddd", "origin_choice": 2, "cell": {"a": 5.8, "b": 10.797, "c": 11.734}, "sites": [["Eu", "8a", 0.125, 0.125, 0.125], ["H", "16g", 0.125, 0.125, 0.4998], ["F", "32h", 0.0346, 0.3119, 0.9984]]}}, "notes_on_the_results": {"notes": ["The lowest orders that were compared lie within 1 meV per magnetic atom of each other, so in this method the crystal would order only below about 10 K, if at all, unless other pairs of spins couple more strongly.", "Through its 8 F, Eu shares edges with 4 Eu.", "The relaxed crystal is itself among the listed phases, one built by analogy with a form of CaH₂F₄.", "The magnetic order is undecided, since the lowest states are too close to rank with confidence.", "The gap depends on the order: in r²SCAN and on the same k-points, another state, with opposed spins and no net moment, has a gap that is 0.16 eV wider.", "The band gap is indirect, from the zone-boundary point k = (0, 1, 1) to Γ. Both edges of the gap belong to the majority spin. The least direct gap within one spin lies at Γ. r²SCAN puts europium's filled 4f states too high, so the real gap may be much wider than r²SCAN's. Here k is in the reciprocal axes of the conventional cell."]}, "run_times": {"relaxation_and_ground_state": ["r²SCAN single point, 3 runs (14 atoms, spin-polarised): from 11 s (4×4×4 k-mesh) to 16 s (96 k-points, light settings) on 4 vCPUs, summing to 38 s.", "r²SCAN single point, 9 runs (spin-polarised): from 5 s (28 atoms, 48 k-points, light settings) to 28 s (28 atoms, 108 k-points, light settings) on 16 vCPUs, summing to 2.1 min.", "r²SCAN relaxation (14 atoms, 5×5×5 k-mesh, spin-polarised, 6 steps): 17 s on 16 vCPUs (Intel Xeon).", "r²SCAN single point with band energies, 2 runs (14 atoms, 240 k-points, spin-polarised): 12 s (bands at 137 k-points) and 12 s (bands at 11 k-points) on 16 vCPUs.", "Together these used 47 vCPU-minutes."]}}